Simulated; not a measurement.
{"formula": "Rh5CuIn6", "space_group": "P2/m", "property": "plasma frequency and Fermi velocity", "method": {"name": "r²SCAN", "program": "The DFT code and BoltzTraP2 26.3.1", "known_error": "In our tests on 28 metals, its plasma frequencies missed the measured ones by 13% in the median and were mostly too high, most of all in the magnets Fe and FeSn, at 1.7 and 2.6 times the measured."}, "notes": ["BoltzTraP2 interpolated the bands from 6182 irreducible k-points. The sums over the Fermi surface are at 300 K, without spin–orbit coupling. The plasma frequency is Drude's, unscreened. All electrons are taken to have one mean free path λ, which isn't calculated. Correlations that make electrons heavier are left out."], "values": {"plasma_frequency_eV": 4.69, "rms_fermi_velocity_1e5_m_per_s": 5.73, "resistivity_times_mean_free_path_1e-16_ohm_m2": 14.7, "lowest_plasma_frequency_eV": 3.78, "highest_plasma_frequency_eV": 5.6, "resistivity_times_mean_free_path_along_best_axis_1e-16_ohm_m2": 10.5, "resistivity_times_mean_free_path_along_worst_axis_1e-16_ohm_m2": 21.5}, "structure": {"cell": {"a": 4.619, "b": 6.203, "c": 7.103, "beta": 103.34}, "sites": [["Rh", "1a", 0, 0, 0], ["Rh", "2m", 0.3241, 0, 0.6702], ["Rh", "2n", 0.3122, 0.5, 0.6729], ["Cu", "1b", 0, 0.5, 0], ["In", "2j", 0.5, 0.2494, 0], ["In", "4o", 0.1808, 0.2494, 0.3365]], "relaxed_in": "r²SCAN", "starting_structure": "a calculated one from the Alexandria database"}, "ground_state": {"method": "r²SCAN", "program": "dft", "energy_above_hull_meV_per_atom": 58, "magnetic_order": "none"}, "notes_on_the_results": {"notes": ["The plasma frequency is 5.60 eV at 12° from the normal to the bc plane, 4.50 at 12° from c and 3.78 along b, with a root mean square of 4.69. On their own k-mesh, these sums have 0.42 states per eV and atom at the Fermi level.", "The resistivity times λ is 10.5 × 10⁻¹⁶ Ω m² at 9° from the normal to the bc plane, 16.0 at 9° from c and 21.5 along b, with a harmonic mean of 14.7."]}, "run_times": {"this_property": ["r²SCAN single point with band energies, 15 runs (12 atoms, 270 k-points): from 13 s (bands at 320 k-points) to 72 s (bands at 1,110 k-points) on 16 vCPUs, summing to 10 min.", "BoltzTraP2, band interpolation and Boltzmann transport, 4 runs (12 atoms, 8 bands): from 5 s (115 irreducible k-points) to 24 s (2,220 irreducible k-points) on 4 vCPUs (Intel Xeon), summing to 44 s.", "BoltzTraP2, band interpolation and Boltzmann transport (12 atoms, 8 bands, 6,182 irreducible k-points): 1.7 min on 32 vCPUs (AMD EPYC).", "Together these used 3.6 vCPU-hours."]}}